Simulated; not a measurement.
{"formula": "Sr2ZrOsO6", "space_group": "C2/m", "property": "a calculation that gave no result", "of": {"calculation": "magnetocrystalline anisotropy", "settings": {"functional": "r2SCAN", "self-consistent": false}}, "method": {"name": "magnetocrystalline anisotropy, for the crystal as relaxed in r²SCAN", "program": "dft"}, "notes": ["The remaining notes are on the crystal's structure and ground state.", "Without a U, r²SCAN can turn an insulating oxide or halide with moments into a metal.", "The magnetic orders were compared without spin–orbit coupling, which is strong on Os, and can change which is lowest.", "r²SCAN can give a metal moments that are too large, or that the real one lacks, and can choose the wrong order."], "caution": "The crystal's structure or ground state is in some doubt; see the notes after the results.", "structure": {"cell": {"a": 9.858, "b": 5.685, "c": 5.741, "beta": 125.42}, "sites": [["Sr", "4i", 0.2485, 0, 0.7444], ["Zr", "2a", 0, 0, 0], ["Os", "2d", 0, 0.5, 0.5], ["O", "4i", 0.2554, 0, 0.1987], ["O", "8j", 0.0298, 0.255, 0.285]], "relaxed_in": "r²SCAN", "starting_structure": "a calculated one, made by putting other elements into a structure from the Materials Project or the Crystallography Open Database and relaxing it with the learned potential PET-OMat"}, "ground_state": {"method": "r²SCAN", "program": "dft", "energy_above_hull_meV_per_atom": 21, "magnetic_order": "ferromagnetic"}, "notes_on_the_results": {"notes": ["The anisotropy is not settled, since the spins' response to spin–orbit coupling could not be solved.", "The remaining notes are on the crystal's structure and ground state.", "By the formula's charges, its Os has four 5d electrons, and in an octahedron spin–orbit coupling usually leaves such an ion with no moment (J = 0). So the real crystal may well have no moments on Os, and no order of them. In our tests K₂OsBr₆ and Ba₂YIrO₆ kept their moments even with the coupling, though both are really non-magnetic (Warzanowski et al., doi:10.1103/PhysRevB.108.125120, 2023; and Hammerath et al., arXiv:1707.06027, 2017)."]}, "run_times": {"this_calculation": ["r²SCAN single point with force-theorem magnetic anisotropy, stopped by an error (10 atoms, 7×7×7 k-mesh, spin-polarised): 88 s on 16 vCPUs (Intel Xeon)."]}}